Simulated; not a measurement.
{"formula": "MgCdZn2Se4", "space_group": "I-42m", "property": "point defect", "of": {"defect": "Li on Cd's site"}, "method": {"name": "r²SCAN+rVV10 supercell at one k-point, searched from several starting structures in PBEsol, corrected for its size, and set against HSE06's band edges", "program": "VASP 6.6.1, with our DFT code for the band edges and the permittivity, and pydefect 0.10.1 for the correction", "known_error": "Twenty-four acceptors' levels were 0.26 eV from measured ones on average, and mostly too deep, and localised holes were up to 0.8 eV too deep; formation energies were 0.5 eV off for Schottky and Frenkel pairs, nearly all in halides, and a like calculation of neutral oxygen vacancies was 0.8 eV off."}, "notes": ["Charges from +1 to −1 were calculated, in a supercell of 48 atoms whose images lie 10.9 Å apart. There, at one mean-value k-point, away from Γ, VASP relaxed ten defect structures with PBEsol, and then, with r²SCAN+rVV10, the best at each charge that the defect held. A relaxation stops, often at its first step in the second functional, once it is predicted to gain under 4 meV more in the first or 8 meV in the second, and that gain is counted. One that runs out of steps may have up to 50 meV left. The size correction (after Kumagai and Oba) uses a static permittivity of 8.7 to 8.8 by axis.", "The remaining notes are on the crystal's structure and ground state.", "The gap in r²SCAN+rVV10 is typically 20 to 30% too narrow, by our tests."], "caution": "Some of these results are doubtful; see the notes after them.", "structure": {"cell": {"a": 5.795, "c": 11.774}, "sites": [["Mg", "2a", 0, 0, 0], ["Cd", "2b", 0, 0, 0.5], ["Zn", "4d", 0, 0.5, 0.25], ["Se", "8i", 0.2438, 0.2438, 0.1343]], "relaxed_in": "r²SCAN+rVV10", "starting_structure": "a calculated one from the Alexandria database"}, "values": {"host_band_gap_eV": 2.43, "stable_charges": [0, -1], "further_charges_may_be_stable": true, "transition_levels": [{"charges": "0/-1", "above_valence_band_eV": 0.43, "below_conduction_band_eV": 2.0, "kind": "hole localised at the defect"}], "formation_energy_with_fermi_level_at_valence_band_top_eV": {"+1": 1.53, "0": 0.96, "-1": 1.4}, "formation_energy_with_fermi_level_in_mid_gap_eV": 0.18, "growth_for_these_energies": {"favours_the_defect": "most", "chemical_potentials_from_elements_at_0_K_eV": {"Li": -2.1, "Cd": -1.39}, "in_equilibrium_with": ["the phases into which the crystal would decompose, in its place", "solid CdSe from the Materials Project", "solid MgSe from the Materials Project", "solid Li₂Se from the Materials Project", "solid MgSe₂ from the Materials Project"]}, "unpaired_electrons": {"0": 1, "-1": 0}, "capture_of_a_carrier": {"charge_before": 0, "captures": "electron", "zero_phonon_line_eV": 2.0, "relaxation_energy_eV": 0.46, "mean_phonon_energy_meV": 26, "huang_rhys_factor": 17.6, "classical_barrier_to_nonradiative_capture_eV": 1.28, "emission_peak_if_radiative_eV": 1.54, "emission_width_at_300_K_eV": 0.38}}, "ground_state": {"method": "r²SCAN+rVV10", "program": "our DFT code", "energy_above_hull_meV_per_atom": 22, "magnetic_order": "none"}, "notes_on_the_results": {"notes": ["Aligned by the mean electrostatic potential, HSE06's valence-band top lies 0.32 eV below r²SCAN+rVV10's, and its conduction-band bottom 0.21 eV above r²SCAN+rVV10's, whose gap is 1.90 eV with the supercell's settings. Unless it is said below, a deep level stays put while those edges move, so its depth changes by that edge's shift.", "At the level (0/−1) the hole is localised on a single Se (one with 1 Li, 1 Mg and 2 Zn neighbours). Its energy is taken from the orbital that it empties, in the distorted cell with that orbital filled, since r²SCAN would spread it out, and moves with the valence-band top from r²SCAN to HSE06. It isn't known whether the defect can turn positive, since no starting structure put a second hole into the first one's distortion.", "At a charge of −1, it has 4 Se at 2.52 Å, where Cd had 4 Se at 2.63 Å. At a charge of 0 the defect has the localised hole. 53% of its orbital is on one Se, with 17% in all on two more Se nearby. The first Se's 2 bonds to Zn, of 2.43 Å, lengthen by 0.07 Å, its bond to Li, of 2.51 Å, lengthens by 0.40 Å, and its bond to Mg, of 2.52 Å, lengthens by 0.09 Å. The Se moves 0.27 Å relative to those neighbours.", "At a charge of +1 it or the atoms near it can rearrange, but the best such structure that was found misses being stable by 0.56 eV where it comes nearest: it has 4 Se at 2.39 to 2.60 Å, where Cd had 4 Se at 2.63 Å, and lies 0.5 Å off the site, and 2 Se atoms have moved 0.9 Å off their sites, and two Se have formed a bond of 2.45 Å.", "These energies put the crystal 22 meV per atom above its competing phases of other formulas, which is within the functional's error, so it is taken as level with them, which narrows the chemical potentials' range or fixes them.", "At a charge of 0 the defect can capture an electron from the conduction-band bottom, which frees 2.00 eV. The atoms then move, by 3.4 amu^½ Å in mass-weighted distance, and give 0.46 eV to phonons, so the emission peaks at 1.54 eV. Of that relaxation, 0.11 eV is the correction for the cell's size, mostly for the ions' polarisation beyond it. The motion and its forces are only those within the cell. By the forces that set off that motion, the phonons' mean energy is 26 meV, and so the Huang–Rhys factor is 18. That makes the band 0.26 eV wide at half its height in the cold, and 0.38 eV at 300 K. The two states' parabolas cross 1.3 eV up, which is the classical barrier to capture without light. Any error in HSE06's gap passes into these energies. Stiff modes rule the phonons' mean energy, so the Huang–Rhys factor is a lower bound. In our tests in GaN, this method's emission peaks were 0.15 to 0.9 eV too low.", "With the Fermi level less than 1.04 eV below the conduction-band bottom its energy is below zero, so it would form until it had pushed the Fermi level back.", "Only the nearest neighbours are listed, so longer bonds may be left out. HSE06 often makes so wide a gap too narrow, by a few tenths of an eV or, in the widest, by over 2 eV, so levels may lie further from one edge or both than is given, and one just inside the true gap may be missed. The edges' error also passes into the formation energies of charged states, and of those with a shallow or localised carrier."]}, "run_times": {"this_property": ["Our DFT code, r²SCAN single point, 2 runs (8 atoms): 9 s (75 k-points) and 13 s (200 k-points) on 4 vCPUs (AMD EPYC).", "Our DFT code, r²SCAN single point with band energies, 2 runs (8 atoms, 75 k-points): 9 s (bands at 3 k-points) and 21 s (bands at 49 k-points) on 4 vCPUs (AMD EPYC).", "Our DFT code, HSE06 single point with band energies (8 atoms, 75 k-points, bands at 1 k-point): 51 s on 16 vCPUs (AMD EPYC).", "Our DFT code, r²SCAN single point with band energies (8 atoms, 5×5×5 k-mesh, bands at 4 k-points): 11 s on 4 vCPUs (AMD EPYC).", "Our DFT code, r²SCAN DFPT Γ-point phonons, permittivity and Born charges with their ground state (8 atoms, 75 k-points, 6×6×6 k-mesh for the density and further k-points of its own for the field's response): 40 s on 16 vCPUs (AMD EPYC).", "pydefect, finite-size charge corrections, 16 runs: 1 to 5 s each on 4 vCPUs (AMD EPYC), summing to 36 s.", "Its runs, timed or not, include those on the perfect crystal, and any on an element, but not those behind its hull of competing phases."]}}